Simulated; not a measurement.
{"fragment": "MoCp2Cl2", "formula": "MoC10H10Cl2", "covered_by": "C2H5*, 6 in the cell, or 3.4 a nm²", "abbreviations": {"Cp": "cyclopentadienyl, C5H5"}, "face": "Mo(110)", "about": "Part of a network of reactions for the thermal atomic layer deposition of Mo on itself. The slab was cut from the crystal at rev-vdW-DF2's lattice (a = 3.149 Å), and is 6.7 Å thick, with its lowest 50% of atoms held. In rev-vdW-DF2's tests of this slab with Cl, CO and an adatom, a finer k-mesh than the energies' moved an energy of adsorption by up to 0.03 eV (1.5%), a wider cell (where the site was the same) by 0.02 eV (0.8%), and more held layers by 0.02 eV (0.9%), where the percentages are of those energies' mean size. ", "method": "Plane-wave PAW DFT in our DFT code. rev-vdW-DF2 made the structures and vibrations, from starts that learned potentials proposed, and r²SCAN+rVV10, optB88-vdW and RPBE are single points on those structures. optB88-vdW is close kin to rev-vdW-DF2, so their agreement shows little. RPBE has no dispersion, so it binds large fragments too weakly, to the slab and to each other. A star marks what is adsorbed. Energies are electronic, with no zero-point energy unless they say so. PET-MAD ran with D3 dispersion. The slab is Mo100, with its lowest 50 atoms held, in a cell of 1.75 nm² by 27.5 Å, with a dipole correction. Its k-mesh is 2×2 shifted for structures and 3×3 for energies, which are extrapolated from a Gaussian smearing of 0.2 eV. Each energy had a search for lower electronic states. rev-vdW-DF2's also tested for a magnet, and the other methods have spin only where it found one. In a bond or a structure the slab's atoms are marked (s) and the layer's (l), and z is from the slab's highest atom under the layer alone. Atoms count as bonded within 1.22 times the sum of their covalent radii plus 0.1 Å, and hollows of different stacking aren't told apart. Wavenumbers are with the slab held still, so by the reduced mass the stretch of a bond to one of its atoms is too low, by up to about half where that atom is much the lighter. The layer is held still too, so the stretch of a heavy atom's bond to one of its light atoms can be several times too low. The layer's copies are spectators, and whatever the equation names is added to them. Every structure has that same count, which stay whole on the slab but are arranged anew, and its energy is taken against the layer alone, as its own search arranged it, which needn't be the lowest way. What is added can squeeze the spectators into the rest of a small cell, which can cost more than on a wide face at this coverage. Only a metal atom that is added, bare or in a complex, may bond to spectators, and not if one of its ligands is their like. Any other bond to one counts as another species, and so as another step. Whether such a layer would form, or last at a process's temperature, isn't tested here.", "the_layer_alone_in_rev-vdW-DF2": {"copies_by_their_bonds": {"C to 1 Mo; C to 3 Mo; H to 1 Mo": 3, "C to 1 Mo; C to 3 Mo; H to 1 Mo (×2)": 2, "C to 1 Mo; C to 3 Mo; H to 1 Mo (×3)": 1}}, "known_errors": ["Against 9 binding energies of H, O and small molecules on Ru, Rh and Ir, derived from measurements, the mean absolute error was 0.33 eV (29% of the mean size) in rev-vdW-DF2, 0.49 (43%) in r²SCAN+rVV10, 0.33 (29%) in optB88-vdW and 0.29 (25%) in RPBE. In rev-vdW-DF2, all of them were too strong. RPBE's error is mostly that of NH₃ and two alkanes, which it binds too weakly or not at all. In rev-vdW-DF2, 7 differences between them of over 0.2 eV (0.61 on average) were 25% off, and 100% had the right sign. So rev-vdW-DF2 missed our pass mark (0.2 eV and 25%, with differences under 50% off and 85% right in sign). Trends between faces are barely tested. No measured case had a halogen, a precursor or a large ligand, or was on Mo or a compound.", "In all 26 whole reactions that were checked against tabulated enthalpies (of metal halides, carbonyls and RuO₄), all four methods put the way from the gaseous precursor to the film too far uphill, by a mean 1.6 to 1.9 eV a molecule (47% to 57% of the mean size). Their spread doesn't show this error, and how it's shared among the steps is unknown.", "That check is of clean faces. Among spectators only two values were checked, water's binding among O on Ru and CO's barrier to burning among O on Rh (with 0.44 of a layer, against the measured 0.5), and the mean absolute error was 0.18 eV (20% of the mean size) in rev-vdW-DF2, 0.33 (37%) in r²SCAN+rVV10, 0.18 (21%) in optB88-vdW and 0.27 (30%) in RPBE. These are too few for a pass.", "A lower arrangement may exist. A fragment that is no step's reactant has seldom had such a start.", "Of 161 random states and tops on covered faces, a search twice as long from another seed found one lower by over 0.1 eV for 29 (18%), by 1.12 eV at most, and only a higher one for 25. It found one for 1 of the 2 that had none.", "In 14 random cases with no spin in the narrower cells, VASP's r²SCAN+rVV10 gave the saddles' heights over their two ends within 0.008 eV of this program's on average (1.0% of their mean size), and 0.04 eV at worst."], "search": "The learned potential PET-MAD relaxed 56 starts, and then 80 changes to the lowest. The starts brought the free molecule down onto the layer or into a hole in it, or took its poses from the clean face, so a lower form may lie behind a barrier. One more had DFT's state on the clean face, held while the spectators settled. Some were set aside, as it broke up (6 starts). Another learned potential relaxed the lowest again. DFT relaxed 6 of the proposed structures.", "reaction": "MoCp2Cl2(g) → MoCp2Cl2*", "its_energy_eV": {"covered": {"rev-vdW-DF2": -2.34, "r²SCAN+rVV10": -2.76, "optB88-vdW": -2.38, "signs": "differ, but only by RPBE's"}, "clean": {"rev-vdW-DF2": -3.28, "r²SCAN+rVV10": -3.61, "optB88-vdW": -3.09, "RPBE": -0.93}}, "rise_from_the_clean_face_eV": {"rev-vdW-DF2": 0.93, "optB88-vdW": 0.71, "signs": "agree"}, "in_rev-vdW-DF2": {"bonded": "C to 2 Mo (×4); C to 1 Mo; H to 1 Mo; Cl to 1 Mo", "bonded_on_the_clean_face": "Mo to 1 Mo; C to 2 Mo (×2); C to 1 Mo (×3); H to 1 Mo; Cl to 2 Mo; Cl to 1 Mo", "bonds_to_the_slab_Å": {"C2–Mo(s)": [2.36, 2.53], "C4–Mo(s)": [2.33, 2.56], "C6–Mo(s)": [2.27, 2.63], "C8–Mo(s)": [2.3], "H9–Mo(s)": [2.04], "C10–Mo(s)": [2.33, 2.53], "Cl22–Mo(s)": [2.59]}, "own_bonds_Å": {"C2–C4": 1.49, "Mo1–C6": 2.47, "C4–C6": 1.48, "Mo1–C8": 2.15, "C6–C8": 1.5, "C8–H9": 1.15, "C2–C10": 1.48, "C8–C10": 1.49, "Mo1–C12": 2.22, "Mo1–C14": 2.26, "C12–C14": 1.44, "Mo1–C16": 2.33, "C14–C16": 1.44, "Mo1–C18": 2.33, "C16–C18": 1.42, "Mo1–C20": 2.27, "C12–C20": 1.44, "C18–C20": 1.43, "Mo1–Cl22": 2.52, "Mo1–Cl23": 2.39}, "bader_charge_e": -1.62, "bader_charges_e": {"Mo1": 1.35, "C2": -0.25, "C4": -0.24, "C6": -0.37, "C8": -0.33, "C10": -0.28, "C12": -0.14, "C14": -0.15, "C16": -0.11, "C18": -0.12, "C20": -0.14, "Cl22": -0.63, "Cl23": -0.63}, "work_function_eV": {"the_layer_alone": 3.22, "with_it": 3.59}, "moment_of_the_cell_μB": 0.99, "wavenumbers_cm-1": "34 45 49 63 77 97 104 110 142 153 163 195 216 222 287 296 310 353 362 394 440 540 573 573 581 609 692 716 739 752 759 773 801 807 819 843 856 884 887 903 905 979 989 993 1009 1039 1051 1084 1097 1147 1187 1192 1239 1252 1262 1326 1347 1398 1408 2369 2920 2982 3035 3047 3111 3128 3137 3146 3156", "to_the_nearest_spectators_Å": ["H3–H(l) 2.50", "Cl23–H(l) 2.72", "Cl22–H(l) 2.88"], "structure_Å": "Mo1 0.00 0.00 4.07; C2 3.07 1.06 1.96; H3 3.95 1.33 2.55; C4 1.90 1.97 1.96; H5 1.93 2.89 2.56; C6 0.68 1.12 1.98; H7 -0.30 1.51 2.32; C8 1.09 -0.30 2.25; H9 0.47 -1.16 1.80; C10 2.56 -0.33 1.99; H11 3.15 -1.12 2.47; C12 0.69 -0.36 6.15; H13 0.74 0.47 6.84; C14 1.74 -0.80 5.27; H15 2.75 -0.41 5.22; C16 1.23 -1.93 4.54; H17 1.76 -2.49 3.77; C18 -0.11 -2.16 4.94; H19 -0.78 -2.90 4.51; C20 -0.46 -1.20 5.94; H21 -1.42 -1.13 6.44; Cl22 -1.94 -0.53 2.56; Cl23 -0.92 2.09 4.78; Mo(s) 3.80 -0.40 0.02; Mo(s) 2.91 2.12 -0.14; Mo(s) 0.28 2.09 -0.02; Mo(s) 1.06 -0.51 -0.04; Mo(s) -1.69 -0.47 -0.02; H(l) 5.91 2.76 1.95; H(l) -2.80 3.80 3.81; H(l) -4.76 -0.38 1.98"}, "doubts": ["Some of these results are doubtful; see the notes after them."], "notes_on_the_results": {"doubts": ["In rev-vdW-DF2 1 of 6 starts of MoCp2Cl2* didn't stay as they were. The lowest of those became MoH(cyclo[CCHCHCHCH])CpCl* + Cl*, 1.99 eV below the given state, which may be short-lived.", "On PET-MAD 6 of 56 starts of MoCp2Cl2* broke up, so it may split where it reaches the slab, as most of those starts put it in a ready hole in the layer. Its state is only the lowest that stayed whole.", "In rev-vdW-DF2 1 of 5 starts of MoCp2Cl2* on the clean face didn't stay as they were. The lowest of those became Mo(cyclo[CCHCHCHCH])CpCl* + Cl* + H*, 3.15 eV below the given state, which may be short-lived.", "On PET-MAD 28 of 64 starts of MoCp2Cl2* on the clean face broke up, so it may split as it lands. Its state is only the lowest that stayed whole."]}, "run_times": ["a search for a fragment's layers with the learned potential PET-MAD (233 atoms): 8,988 s on 16 vCPUs (AMD EPYC).", "anneals by molecular dynamics, and relaxations with a learned potential, and not DFT (142 atoms): 58 s on one shared H100.", "relaxations with a learned potential, and not DFT, 2 runs (142 to 165 atoms): 1 to 2 s each on one shared H100.", "rev-vdW-DF2 relaxation of a slab in our DFT code, 10 runs (142 to 165 atoms): 191 to 1,963 s each on 16 vCPUs (AMD EPYC).", "rev-vdW-DF2 single point on a slab in our DFT code, with a search for lower electronic states, 2 runs (142 atoms): 90 to 806 s each on 16 vCPUs (AMD EPYC).", "a search for a fragment's poses with the learned potential PET-MAD (123 atoms): 696 s on 16 vCPUs (AMD EPYC).", "a search for a fragment's poses among spectators with the learned potential PET-MAD (165 atoms): 1,153 s on 16 vCPUs (AMD EPYC).", "a search for spectators' places around a held fragment with the learned potential PET-MAD (165 atoms): 131 s on 16 vCPUs (AMD EPYC).", "a run of our DFT code that needed more memory (142 atoms): 438 s on 16 vCPUs (AMD EPYC).", "rev-vdW-DF2 single point on a slab in our DFT code, with a search for lower electronic states, 2 runs (142 to 165 atoms): 286 to 542 s each on 32 vCPUs (AMD EPYC).", "r²SCAN+rVV10 single point on a slab in our DFT code, with a search for lower electronic states (142 atoms): 502 s on 16 vCPUs (AMD EPYC).", "optB88-vdW single point on a slab in our DFT code, with a search for lower electronic states (142 atoms): 176 s on 16 vCPUs (AMD EPYC).", "RPBE single point on a slab in our DFT code, with a search for lower electronic states (142 atoms): 120 s on 16 vCPUs (AMD EPYC).", "rev-vdW-DF2 force constants of an adsorbate by finite differences in our DFT code, 4 runs (165 atoms): 2,693 to 8,832 s each on 16 vCPUs (AMD EPYC, Intel Xeon).", "r²SCAN+rVV10 single point on a slab in our DFT code, with a search for lower electronic states (165 atoms): 317 s on 32 vCPUs (AMD EPYC).", "optB88-vdW single point on a slab in our DFT code, with a search for lower electronic states (165 atoms): 300 s on 32 vCPUs (AMD EPYC).", "RPBE single point on a slab in our DFT code, with a search for lower electronic states (165 atoms): 196 s on 32 vCPUs (AMD EPYC)."]}